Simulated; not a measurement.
{"fragment": "CH3CHCH3", "formula": "C3H7", "face": "C54-TiSi₂(111)", "about": "Part of a network of reactions for the thermal atomic layer deposition of TiSi2 on itself. The slab was cut from the crystal at rev-vdW-DF2's lattice (a = 4.805, b = 8.267, c = 8.541 Å), and is 6.9 Å thick, with its lowest 42% of atoms held and Si outermost. In rev-vdW-DF2 it had the lowest surface energy of 26 endings of 9 low-index faces that aren't polar, each in its smallest cell, at chemical potentials midway between those of the film's equilibria with its two neighbouring solids. In rev-vdW-DF2's tests of this slab with Cl, CO and an adatom, a finer k-mesh than the energies' moved an energy of adsorption by up to 0.01 eV (1.1%), a wider cell (where the site was the same) by 0.006 eV (0.5%), and more held layers by 0.04 eV (3.5%), where the percentages are of those energies' mean size. The film is taken to be this form of the crystal, though it may grow in another, or be amorphous.", "method": "Plane-wave PAW DFT. rev-vdW-DF2 made the structures and vibrations, from starts that learned potentials proposed, and r²SCAN+rVV10, optB88-vdW and RPBE are single points on those structures. optB88-vdW is close kin to rev-vdW-DF2, so their agreement shows little, and RPBE has no dispersion, so it binds large fragments too weakly. A star marks what is adsorbed. Each fragment is alone in its cell on a clean face, where a film that grows is crowded and rough. Energies are electronic, with no zero-point energy unless they say so. The slab is Ti24Si48, with its lowest 30 atoms held, in a cell of 1.36 nm² by 25 Å, with a dipole correction. Its k-mesh is 2×2 shifted for structures and 3×3 for energies, which are extrapolated from a Gaussian smearing of 0.2 eV. Each energy had a search for lower electronic states. rev-vdW-DF2's also tested for a magnet, and the other methods have spin only where it found one. Free molecules and solids were relaxed in rev-vdW-DF2 too, in cells and meshes of their own, and each method has one cutoff for them and the slab. Atoms count as bonded within 1.22 times the sum of their covalent radii plus 0.1 Å, and hollows of different stacking aren't told apart. Wavenumbers are with the slab held still, so by the reduced mass the stretch of a bond to one of its atoms is too low, by up to about half where that atom is much the lighter.", "search": "The learned potential PET-MAD relaxed 112 starts, which were made by docking it at random sites. It then tried 64 changes to the lowest. Another learned potential relaxed 144 more starts. DFT relaxed 4 of the proposed structures.", "known_errors": ["Against 9 binding energies of H, O and small molecules on Ru, Rh and Ir, derived from measurements, the mean absolute error was 0.33 eV (29% of the mean size) in rev-vdW-DF2, 0.49 (43%) in r²SCAN+rVV10, 0.33 (29%) in optB88-vdW and 0.29 (25%) in RPBE. In rev-vdW-DF2, all of them were too strong. RPBE's error is mostly that of NH₃ and two alkanes, which it binds too weakly or not at all. In rev-vdW-DF2, 7 differences between them of over 0.2 eV (0.61 on average) were 25% off, and 100% had the right sign. So rev-vdW-DF2 missed our pass mark (0.2 eV and 25%, with differences under 50% off and 85% right in sign). Trends between faces are barely tested. No measured case had a halogen, a precursor or a large ligand, or was on Mo or a compound.", "A random 75 early fragments were searched again, about three times as hard and from another seed. In rev-vdW-DF2 that found a state over 0.1 eV lower (3% of a mean formation energy) in 6 of them, by at most 0.8 eV. The larger ones among them had had about 50 to 65 starts on PET-MAD, where later ones have 112."], "formation_energy_eV": {"reaction": "3 CH4(g) → CH3CHCH3* + 2.5 H2(g)", "rev-vdW-DF2": 1.41, "r²SCAN+rVV10": 1.59, "optB88-vdW": 1.4, "RPBE": 2.39, "range": "0.99 eV, 58% of their mean size (0.19 eV without RPBE)", "signs": "agree"}, "in_rev-vdW-DF2": {"bonded": "C to 1 Si", "bonds_to_the_slab_Å": {"C5–Si(s)": [1.94]}, "own_bonds_Å": {"C1–C5": 1.53, "C5–C7": 1.54}, "bader_charge_e": -0.62, "bader_charges_e": {"C1": 0.02, "C5": -0.62, "C7": 0.02}, "work_function_eV": {"clean": 4.68, "with_it": 4.37}, "largest_move_of_a_slab_atom_Å": 0.21, "poses_and_their_eV_above_it_on_the_structures_mesh": [["C to 1 Si", 0.0], ["C to 1 Si", 0.08]], "structure_Å": "C1 0.00 0.00 2.35; H2 0.45 0.52 3.21; H3 -0.77 -0.69 2.74; H4 -0.51 0.75 1.73; C5 1.08 -0.76 1.57; H6 1.84 0.00 1.24; C7 1.84 -1.76 2.45; H8 1.14 -2.50 2.89; H9 2.33 -1.23 3.29; H10 2.61 -2.31 1.89; Si(s) 0.36 -1.71 0.05"}, "run_times": ["a search for a fragment's poses with the learned potential PET-MAD (82 atoms): 415 s on 16 vCPUs (AMD EPYC).", "relaxations with a learned potential, and not DFT (82 atoms): 24 s on one shared H100.", "rev-vdW-DF2 relaxation of a slab, 5 runs (72 to 82 atoms): 25 to 733 s each on 16 vCPUs (AMD EPYC, Intel Xeon).", "rev-vdW-DF2 single point on a slab, with a search for lower electronic states, 3 runs (72 to 82 atoms): 14 to 272 s each on 16 vCPUs (AMD EPYC).", "r²SCAN+rVV10 single point on a slab, with a search for lower electronic states, 2 runs (72 to 82 atoms): 85 to 289 s each on 16 vCPUs (AMD EPYC, Intel Xeon).", "optB88-vdW single point on a slab, with a search for lower electronic states, 2 runs (72 to 82 atoms): 27 to 62 s each on 16 vCPUs (AMD EPYC, Intel Xeon).", "RPBE single point on a slab, with a search for lower electronic states, 2 runs (72 to 82 atoms): 19 to 38 s each on 16 vCPUs (AMD EPYC).", "rev-vdW-DF2 force constants of an adsorbate by finite differences in the DFT code, 2 runs (82 atoms): 331 to 471 s each on 16 vCPUs (AMD EPYC)."]}